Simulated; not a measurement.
{"formula": "RbSr2F6", "space_group": "Fmmm", "property": "magnetic ground state among collinear orders", "method": {"name": "r²SCAN", "program": "dft", "known_error": "On oxides and halides that come out as metals without a U in our tests, it told rightly whether a magnet has a net moment or is an antiferromagnet in 25 of 44, and gave moments to 32 of 38 that have no magnetic order. Its competing phases and elements may have used any of our builds. Put on one zero, their energies agreed within 0.13 meV per atom in nine of ten, but about one magnetic run in fifty ended in another state."}, "notes": ["The moments are spins alone, and a site's is that within a sphere whose radius is about 0.4 of its atom's shortest bond.", "A label such as F2 counts that element's sites, in the structure's order.", "r²SCAN can give a metal moments that are too large, or that the real one lacks, and can choose the wrong order."], "caution": "Some of these results are doubtful; see the notes after them.", "structure": {"cell": {"a": 5.508, "b": 6.051, "c": 19.339}, "sites": [["Rb", "4a", 0, 0, 0], ["Sr", "8i", 0, 0, 0.325], ["F", "8f", 0.25, 0.25, 0.25], ["F", "16j", 0.25, 0.25, 0.1006]], "relaxed_in": "r²SCAN", "starting_structure": "a calculated one from the Alexandria database"}, "values": {"magnetic_order": "ferromagnetic", "kind_of_order_is_decided_in_this_method": false, "net_moment_μB_per_formula_unit": 1.0, "magnetisation_T": 0.072, "site_moments_μB": {"F2": 0.26}, "spin_polarisation_at_fermi_level_percent": -99, "whole_band_gap_of_the_insulating_spin_eV": 7.38, "list_of_orders": [{"order": "parallel spins", "energy_meV_per_magnetic_atom": 0}, {"order": "spins opposed in none of the F2–F2 pairs at 2.90 Å, none at 3.89 Å and all at 5.75 Å", "energy_meV_per_magnetic_atom": 0.0}, {"order": "spins opposed in none of the F2–F2 pairs at 2.90 Å, all at 3.89 Å and none at 5.75 Å", "energy_meV_per_magnetic_atom": 1.0}, {"order": "spins opposed in none of the F2–F2 pairs at 2.90 Å, all at 3.89 Å and all at 5.75 Å", "energy_meV_per_magnetic_atom": 1.1}]}, "ground_state": {"method": "r²SCAN", "program": "dft", "energy_above_hull_meV_per_atom": 85}, "notes_on_the_results": {"notes": ["By their coarse meshes of k-points, the list's energies can be several meV off.", "The polarisation is averaged over about 0.1 eV, and is negative since it favours the minority spin.", "The crystal's relaxation began in space group I4/mmm with 9 atoms in the primitive cell, and didn't keep that symmetry.", "The magnetic order is undecided, since the lowest states are too close to rank with confidence. One of them has opposed spins and no net moment, and the values are for another.", "This is the lowest state found from 14 collinear starts. The list's distances and energies, per magnetic atom, are from rougher runs with fewer k-points, on the structure to which parallel spins first relaxed. With the two compared states relaxed and with the full k-points, the best other state (spins opposed in none of the pairs at 2.90 Å, all at 3.89 Å and all at 5.75 Å) lies 0.1 meV per magnetic atom higher. The list leaves out further states, from +7.7 up. The atoms that count as magnetic here are 2/3 of the F.", "Parallel spins gain 14.6 meV per magnetic atom by a distortion that changes the crystal's symmetry, to which an opposed order led, and the comparison allows for that.", "It is a half-metal, with its gap in the majority spin. The crystal's carriers and moments are those of holes in its anions' p bands. A functional without exact exchange spreads such holes too far, and so can a hybrid on the same symmetric structure. A real crystal would probably trap them, on single anions or in bonds between two, and not be a magnetic metal."]}}